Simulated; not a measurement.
{"formula": "CeS2I2", "space_group": "C2/m", "property": "orbital make-up of the electronic states", "method": {"name": "r²SCAN+rVV10, with Löwdin's projections of the states", "program": "our DFT code", "known_error": "In our tests on 61 crystals, our DFT code and VASP agreed within 0.05 eV on a centre and 1 point on a share nine times in ten, but another choice of orbitals often changes a share by 10 to 60% of itself, and typically moves a centre by 0.1 eV, or by 0.3 for an early metal's d and 0.7 for a metal's p."}, "notes": ["Our DFT code projects the states on free atoms' orbitals, made orthogonal by Löwdin's method, and our own script averages over energy, so counts and shares are approximate.", "A shell's centre is the mean energy of the middle 80% of its filled states, over all its element's atoms, and its marks are the means around their 10% and 90% points. Its count includes its share of the bonds, so a formally empty shell has one too.", "Energies are from the valence-band top, and states are counted down to −12 eV, or −17 for Ce 5d, S 3p and I 5p. A shell may have gaps between its marks, so its centre is a mean and needn't be a level. Weight in a distant band can pull a mark far out, and the centre too.", "The shares of the highest filled and the lowest empty state are means over any states that are degenerate with them. Those within 0.3 eV can differ, since a flatter band nearby can outweigh that state.", "The rest of the states lies in shells that aren't named, such as most elements' outer s, or in no orbital, as between the atoms. Most metals' empty p shells aren't projected on, so their neighbours' counts and shares take in part of that weight.", "The d shell of Ce is wide enough to take in part of the neighbours' states, so its weight in the filled states can be too high.", "These states are calculated without spin–orbit coupling, which would split Ce 4f and I 5p.", "The remaining notes are on the crystal's structure and ground state.", "r²SCAN leaves the 4f electron of trivalent Ce at the Fermi level, which can make an insulator a metal. A partly filled 4f shell has several states in r²SCAN, and a calculation can end in one that is up to 0.1 eV per atom above the lowest."], "caution": "The crystal's structure or ground state is in some doubt; see the notes after the results.", "values": {"filled_shells": {"Ce 5d": {"electrons_per_atom": 2.2, "centre_eV": null, "lower_mark_eV": null, "upper_mark_eV": -0.8}, "Ce 4f": {"electrons_per_atom": 1.1, "centre_eV": -0.72, "lower_mark_eV": -2.2, "upper_mark_eV": -0.1}, "S 3p": {"electrons_per_atom": 4.1, "centre_eV": -2.71, "lower_mark_eV": null, "upper_mark_eV": -0.3}, "I 5p": {"electrons_per_atom": 5.2, "centre_eV": -1.56, "lower_mark_eV": -2.7, "upper_mark_eV": -0.7}}, "shares_within_0.3_eV_of_the_valence_band_top_percent": {"S 3p": 57, "Ce 4f": 24, "I 5p": 13, "Ce 5d": 5, "the rest": 1}, "shares_within_0.3_eV_of_the_conduction_band_bottom_percent": {"Ce 4f": 95, "I 5p": 2, "S 3p": 1, "Ce 5d": 1}, "shares_of_the_highest_filled_state_percent": {"S 3p": 54, "Ce 4f": 30, "I 5p": 12, "Ce 5d": 3, "the rest": 1}, "shares_of_the_lowest_empty_state_percent": {"Ce 4f": 98, "Ce 5d": 1, "S 3p": 1, "the rest": 1}}, "structure": {"cell": {"a": 7.608, "b": 13.04, "c": 7.576, "beta": 111.08}, "sites": [["Ce", "4g", 0, 0.1443, 0], ["S", "4i", 0.1234, 0, 0.2898], ["S", "4i", 0.2873, 0, 0.127], ["I", "8j", 0.2425, 0.1875, 0.7447]], "relaxed_in": "r²SCAN+rVV10", "starting_structure": "a calculated one, made by putting other elements into a structure from the Materials Project or the Crystallography Open Database and relaxing it with the learned potential PET-OMat"}, "ground_state": {"method": "r²SCAN+rVV10", "program": "our DFT code", "energy_above_hull_meV_per_atom": 20, "magnetic_order": "none"}, "notes_on_the_results": {"notes": ["Part of Ce 5d lies far down, among the s bands, which pull its lower mark down to −11.6 eV, and can pull its centre too, which comes out at −3.20 eV, so neither is given as a value.", "Part of S 3p lies far down, among the s bands, which pull its lower mark down to −5.2 eV, so that isn't given as a value.", "The remaining notes are on the crystal's structure and ground state.", "Another structure of this formula, one from Alexandria in space group P-1, lies 8 meV per atom below the crystal.", "At its size, the gap in r²SCAN+rVV10 is typically 20 to 40% too narrow, by our tests, and can be under half the real one.", "Its Ce comes out tetravalent, with no moment, which is doubtful in a compound without N, O, F or Cl: in our tests Ce was trivalent in all 30 such compounds that had a gap and a measured structure, though most of their formulas ask for that. So the real crystal, if it exists, may have moments on Ce, and then a narrower gap or none, whatever the method's usual error."]}, "run_times": {"this_property": ["Our DFT code, r²SCAN+rVV10 single point with density of states (10 atoms, 100 k-points, 648-point k-mesh for the density of states): 51 s on 16 vCPUs (Intel Xeon)."]}}